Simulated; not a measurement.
{"material": "anatase TiO₂ with 2 Ga for Ti and 1 O vacancy in 16 formula units, in the lowest arrangement found, stress-free", "wanted": "its permittivity, soft modes and gap, as a capacitor's dielectric", "series": ["anatase TiO₂ with 2 M for Ti and 1 O vacancy in 16 formula units, in the lowest arrangement found, stress-free: M changes", "anatase TiO₂ with n times 2 Ga for Ti and 1 O vacancy, in the lowest arrangement found, stress-free: the share changes", "anatase TiO₂ with 2 Ga for Ti in 16 formula units, made neutral, in the lowest arrangement found, stress-free: what makes it neutral changes"], "method": "Plane-wave PAW DFT in VASP 6.6.1 (a patched build, r10), at 0 K and without spin, in a neutral periodic cell, Ti₁₄Ga₂O₃₁. It has a cutoff of 600 eV, mostly the GW potentials, a correction for Pulay stress, and 4 k-points, moved a quarter of a step off Γ. The learned potential PET-MAD relaxed all 49 distinct arrangements of the added and missing atoms. It then searched for distortions from 222 shaken starts, and PBEsol relaxed its lowest minimum. The arrangements had two searches, of which the second and longer favoured symmetric ones, and replaced the first only if PBEsol put it 3 meV per formula unit lower. Each functional relaxed the atoms and the lattice itself, and went on downhill wherever a vibration at Γ was unstable, alone or with a strain, whose stiffness was taken from the learned potential. So only distortions with this cell's period were tried. Force constants are by central differences: along all 138 directions in PBEsol, and along the soft and polar ones (22 in r²SCAN+rVV10 and 25 in the LDA) in the others, with PBEsol's between the rest. Optical permittivities and Born charges are by perturbation theory, which VASP doesn't have for meta-GGAs. So each permittivity that is labelled r²SCAN+rVV10 has that functional's structure and forces, but PBEsol's optical part and Born charges on that structure. For fields of 1 MV/cm, the atoms are relaxed at fixed strain under the field's forces on their zero-field Born charges, with the symmetry that the field leaves. Gaps are on a finer mesh through Γ. A hybrid's is for the r²SCAN+rVV10 structure, as PBEsol's gap there plus the hybrid's change from it on a coarse mesh. The dielectric-dependent hybrid is PBE0 with its share of exact exchange set to 1 over PBEsol's mean optical permittivity there. In r²SCAN+rVV10 the force on an atom of Ga has a numerical ripple as it crosses the real-space grid. That was measured by sliding the whole crystal rigidly, at one k-point, and taken off the force constants, though some of it remains in the structure and in the values in a field. ", "definitions": "Permittivities are relative and at fixed strain, for one domain with classical ions at 0 K, and have no part from moving walls, hopping defects or carriers. a, b and c are the conventional axes of the ideal anatase structure, as this cell deforms them. Where it shears them, values along a, b and c are along the three perpendicular directions that lie nearest to them. A mean is a third of the trace. A numerical range is for every force constant being 0.1 eV/Å² stiffer or softer, and a permittivity is given as over a value where a direction that carries a dipole is too flat to resolve. The permittivity between two fields is the change in electric displacement over the change in field, each applied to the relaxed cell. An axis's soft mode is the lowest transverse vibration that gives at least a tenth of the ions' permittivity along it, or else the one that gives most. Where several give about a tenth, a slight change in the forces can change which that is. A negative frequency is an imaginary one. A polar distortion is one that allows a polarisation which the ions on their ideal sites wouldn't, and may be only a dopant's off-centring. Shifts are from the nearest ideal sites, less the anions' mean shift. Their polarisation has no part from the electrons, and includes that of the atoms that move around a dopant or vacancy, which isn't ferroelectricity. Space groups hold within 0.012 Å, and coordinations are Hoppe's effective ones. A cell's framework is the bonds of the cations on Ti's sites, up to 1.3 times each one's mean length. The cell counts as its phase while it keeps most of the ideal framework's bonds, gains few others, and keeps roughly its shape, so it may be tilted, distorted, or rebuilt around a dopant.", "known_errors": ["Against measurements, where the first method is judged by marks that were set beforehand. In these checks alone, a cell with any polar distortion counts as having a 1/ε of 0, since none of the measured crystals is ferroelectric.", "1/ε of rutile, anatase, SnO₂ and GeO₂ at room temperature, in r²SCAN+rVV10, PBEsol and the LDA: 7 values are off by a mean 27%, 31% and 21%, or with signs −23%, −31% and −19% (mark 20%). That misses.", "1/ε of rutile, titanates and BaZrO₃ under 50 K, in r²SCAN+rVV10, PBEsol and the LDA: 6 values are off by a mean 32%, 49% and 31%, or with signs −27%, −49% and −2.7% (mark 20%). That misses.", "1/ε between undoped oxides or their axes, in r²SCAN+rVV10, PBEsol and the LDA: 20 changes are off by 23%, 24% and 26% of their mean size (mark 50%); the sign is right in 20, 20 and 20 of 20 (mark 80%). That passes. Scored again afterwards, with each polar cell's own permittivity: 20 changes are off by 24%, 26% and 26% of their mean size; the sign is right in 20, 19 and 20 of 20.", "1/ε with doping or alloying, in rutile, perovskites and MgO, where Al in rutile has only a sign, in r²SCAN+rVV10, PBEsol and the LDA: 7 changes are off by 132%, 122% and 136% of their mean size (mark 50%); the sign is right in 8, 5 and 7 of 10 (mark 80%). That misses. Scored again afterwards, with each polar cell's own permittivity: 7 changes are off by 62%, 72% and 63% of their mean size; the sign is right in 8, 6 and 7 of 10.", "SrTiO₃'s permittivity between ±1 MV/cm at room temperature, from a fit that is probably extrapolated, and which of two directions in rutile a field lowers more, in r²SCAN+rVV10, PBEsol and the LDA: 1 value is off by 39%, 54% and 17%, or with signs 39%, 54% and 17% (mark 30%); the sign is right in 1, 1 and 1 of 1 (mark 100%). That misses.", "Undoped oxides' soft modes at room temperature, in r²SCAN+rVV10, PBEsol and the LDA: 11 values are off by a mean 17%, 27% and 15%, or with signs −14%, −27% and −9% (mark 15%). That misses.", "Undoped oxides' lattice constants at room temperature, in r²SCAN+rVV10, PBEsol and the LDA: 12 values are off by a mean 0.2%, 0.3% and 1.2%, or with signs −0.2%, −0.3% and −1.2% (mark 0.5%). That passes.", "Undoped oxides' optical permittivity, which for the first method is PBEsol's on its structure, in r²SCAN+rVV10, PBEsol and the LDA: 7 values are off by a mean 15%, 16% and 15%, or with signs 15%, 16% and 15% (mark 10%). That misses.", "Undoped oxides' gaps, mostly optical ones, in HSE06, the dielectric-dependent hybrid, r²SCAN+rVV10, PBEsol and the LDA: 18 values are off by a mean 8%, 6%, 29%, 42% and 40%, or with signs −2.6%, 3.0%, −29%, −42% and −40% (mark 10%); 11 changes are off by 38%, 20%, 38%, 48% and 43% of their mean size (mark 50%); the sign is right in 10, 11, 10, 9 and 10 of 11 (mark 80%). That passes.", "A ferroelectric cell's permittivity is that of one frozen domain. So a dopant or strain that makes it more polar can lower it here, and yet raise it at room temperature, by bringing the Curie point nearer. No such permittivity has a check against measurements.", "A finer k-mesh moved a soft mode's force constant by up to 0.1 eV/Å² in rutile, anatase and SrTiO₃, which is about 3% of a permittivity of 100, and 30% of one of 1,000. Equivalent axes can differ by as much. Four cases were repeated whole on finer meshes, which moved their gaps by under 1%.", "In the first 63 repeats in Quantum ESPRESSO, with other potentials, PBEsol's 1/ε differed by a median 3%. Soft crystals differed more: KTaO₃'s permittivity was about 330 here and 2,500 there, and BaO's 109 and 75.", "A doped cell is one arrangement, and not an average over them. So the arrangement, and the cell's shape, can decide the sign of a change, and of a trend with the share.", "The learned potential slightly favours polar forms. Of the first 135 cells that were searched again from another seed, two ended lower, by 1 and 4 meV per formula unit. "], "doubts": ["Some of these results are doubtful; see the notes after them."], "static_permittivity_along_a_b_c": {"r²SCAN+rVV10": [38.5, 51.4, 23.0], "PBEsol": [41.1, 55.9, 23.7], "LDA": [35.9, 45.0, 22.4]}, "mean_static_permittivity": {"r²SCAN+rVV10": 37.6, "PBEsol": 40.3, "LDA": 34.4}, "optical_permittivity_along_a_b_c": {"PBEsol on the r²SCAN+rVV10 structure": [6.3, 5.95, 5.82], "PBEsol": [6.3, 5.92, 5.81], "LDA": [6.32, 5.96, 5.82]}, "along b (the most polarisable axis in PBEsol)": {"static_permittivity's_numerical_range": {"r²SCAN+rVV10": [49.1, 52.5], "PBEsol": [54.5, 57.8], "LDA": [44.0, 46.3]}, "permittivity_between_fields_of_±1_MV_per_cm": {"r²SCAN+rVV10": 51.3, "PBEsol": 55.3, "LDA": 44.9}, "polarisation_gained_in_each_field_uC_per_cm2": {"r²SCAN+rVV10": [4.45, 4.45], "PBEsol": [4.8, 4.8], "LDA": [3.89, 3.89]}, "energy_stored_in_each_field_J_per_cm3": {"r²SCAN+rVV10": [2.21, 2.21], "PBEsol": [2.38, 2.38], "LDA": [1.94, 1.94]}}, "soft_mode_along_a_b_c_per_cm": {"r²SCAN+rVV10": [267, 239, 327], "PBEsol": [256, 226, 315], "LDA": [266, 241, 340]}, "its_share_of_the_ions'_permittivity": {"r²SCAN+rVV10": [0.54, 0.5, 0.33], "PBEsol": [0.54, 0.56, 0.32], "LDA": [0.41, 0.27, 0.44]}, "the_cell's_lowest_and_highest_optical_vibration_per_cm": {"PBEsol": [46, 940]}, "gap_eV": {"r²SCAN+rVV10": 2.75, "PBEsol": 2.34, "LDA": 2.33, "HSE06": 3.92, "dielectric-dependent hybrid": 3.87}, "dielectric-dependent_hybrid's_share_of_exact_exchange": 0.166, "space_group": {"r²SCAN+rVV10": "P2/m", "PBEsol": "P2/m", "LDA": "P2/m"}, "a_b_c_A": {"r²SCAN+rVV10": [3.734, 3.809, 9.708], "PBEsol": [3.729, 3.811, 9.733], "LDA": [3.701, 3.778, 9.652]}, "angles_deg": {"r²SCAN+rVV10": [89.5, 90.0, 90.0], "PBEsol": [89.4, 90.0, 90.0], "LDA": [89.4, 90.0, 90.0]}, "volume_per_formula_unit_A3": {"r²SCAN+rVV10": 34.52, "PBEsol": 34.58, "LDA": 33.73}, "mean_polar_shift_of_Ti_along_a_b_c_A": {"r²SCAN+rVV10": [0.0, 0.0, 0.0], "PBEsol": [0.0, 0.0, 0.0], "LDA": [0.0, 0.0, 0.0]}, "what_explains_them_in_r²SCAN+rVV10": {"by_element": {"Ti": {"mean_bond_A": 1.935, "shortest_bond_A": 1.777, "coordination": 5.8, "largest_shift_A": 0.25, "mean_PBEsol_born_charge_along_a_b_c_e": [6.3, 6.04, 5.53]}, "Ga": {"mean_bond_A": 1.919, "shortest_bond_A": 1.895, "coordination": 5.0, "largest_shift_A": 0.29, "mean_PBEsol_born_charge_along_a_b_c_e": [4.11, 2.8, 3.8]}, "O": {"largest_shift_A": 1.21, "mean_PBEsol_born_charge_along_a_b_c_e": [-3.11, -2.91, -2.74]}}, "framework's_bonds": {"ideal": 93, "lost": 1, "new": 0}, "cations_on_the_sites_beside_each_anion_vacancy": ["Ga Ti Ti"], "valence_edge": {"over_the_mean_potential_at_the_oxygen_cores_eV": 122.25, "elements'_shares": {"O": 0.96}}, "conduction_edge": {"over_the_mean_potential_at_the_oxygen_cores_eV": 125.0, "elements'_shares": {"Ti": 0.98}}}, "changes": {"from": "anatase TiO₂, stress-free", "1000 over the mean static permittivity": {"r²SCAN+rVV10": 5.6, "PBEsol": 5.5, "LDA": 6.7, "methods_agree_on_the_sign": "yes"}, "the permittivity between fields of ±1 MV/cm along the most polarisable axis": {"r²SCAN+rVV10": -6.0, "PBEsol": -7.3, "LDA": -8.2, "methods_agree_on_the_sign": "yes"}, "the gap, in eV": {"r²SCAN+rVV10": 0.2, "PBEsol": 0.2, "LDA": 0.22, "HSE06": 0.23, "dielectric-dependent hybrid": 0.37, "methods_agree_on_the_sign": "yes"}}, "r²SCAN+rVV10_structure": {"cell_A": [[7.468, 0.0, 0.0], [0.0, 7.619, 0.036], [0.0, 0.045, 9.708]], "fractional_positions": {"Ti": "0.9987 0.0041 0.0027; 0.9987 0.2513 0.2508; 0.9957 0.5022 0.0084; 0.2500 0.7763 0.4846; 0.9957 0.7531 0.2451; 0.2500 0.4790 0.7689; 0.5013 0.0041 0.0027; 0.7500 0.2552 0.5050; 0.5013 0.2513 0.2508; 0.7500 0.0001 0.7485; 0.5043 0.5022 0.0084; 0.7500 0.7531 0.5024; 0.5043 0.7531 0.2451; 0.7500 0.5023 0.7511", "Ga": "0.2500 0.2216 0.4933; 0.2500 0.0337 0.7603", "O": "0.9927 0.0017 0.2068; 0.2500 0.2669 0.6905; 0.0030 0.2627 0.4586; 0.2500 0.0195 0.9621; 0.2500 0.9884 0.5630; 0.9927 0.2536 0.0468; 0.2500 0.2358 0.2914; 0.0030 0.9926 0.7949; 0.0013 0.5009 0.2093; 0.2500 0.6277 0.6268; 0.9972 0.7568 0.4504; 0.2500 0.5012 0.9671; 0.0013 0.7544 0.0442; 0.2500 0.7541 0.2864; 0.9972 0.4985 0.8032; 0.5073 0.0017 0.2068; 0.7500 0.2520 0.7085; 0.4970 0.2627 0.4586; 0.7500 0.0048 0.9539; 0.7500 0.0033 0.5450; 0.5073 0.2536 0.0468; 0.7500 0.2505 0.2996; 0.4970 0.9926 0.7949; 0.4987 0.5009 0.2093; 0.7500 0.7503 0.7057; 0.5028 0.7568 0.4504; 0.7500 0.5105 0.9632; 0.7500 0.5050 0.5478; 0.4987 0.7544 0.0442; 0.7500 0.7448 0.2903; 0.5028 0.4985 0.8032"}}, "notes_on_the_results": {"doubts": ["In r²SCAN+rVV10 and the LDA a vibration is so flat that the space group, and the directions of any tilts or polarisation, aren't settled."]}, "run_times": ["a search with the learned potential PET-MAD (47 atoms): 177 s on 16 vCPUs (Intel Xeon).", "a search with the learned potential PET-MAD (47 atoms): 591 s on 32 vCPUs (AMD EPYC).", "PBEsol relaxation in VASP, 2 runs (47 atoms): 252 to 376 s each on 32 vCPUs (AMD EPYC).", "PBEsol forces on displaced atoms in VASP, 4 runs (47 atoms): 2,164 to 2,460 s each on 32 vCPUs (AMD EPYC).", "r²SCAN+rVV10 relaxation in VASP, 2 runs (47 atoms): 938 to 1,329 s each on 32 vCPUs (AMD EPYC).", "PBEsol permittivity and Born charges by perturbation theory in VASP, 2 runs (47 atoms): 2,554 to 2,607 s each on 32 vCPUs (AMD EPYC, Intel Xeon).", "r²SCAN+rVV10 forces on displaced atoms in VASP, 4 runs (47 atoms): 1,058 to 2,002 s each on 32 vCPUs (AMD EPYC, Intel Xeon).", "r²SCAN+rVV10 forces on a crystal that slides across the grid in VASP, 2 runs (47 atoms): 885 to 3,135 s each on 16 vCPUs (AMD EPYC).", "r²SCAN+rVV10 relaxation under constant forces in VASP, 3 runs (47 atoms): 1,481 to 1,649 s each on 32 vCPUs (AMD EPYC).", "r²SCAN+rVV10 levels on a fine mesh in VASP (47 atoms): 1,573 s on 32 vCPUs (AMD EPYC).", "PBEsol relaxation under constant forces in VASP (47 atoms): 352 s on 32 vCPUs (Intel Xeon).", "PBEsol levels on a fine mesh in VASP, 2 runs (47 atoms): 1,019 to 1,209 s each on 32 vCPUs (AMD EPYC, Intel Xeon).", "LDA relaxation in VASP (47 atoms): 465 s on 32 vCPUs (AMD EPYC).", "LDA forces on displaced atoms in VASP, 3 runs (47 atoms): 363 to 1,526 s each on 32 vCPUs (AMD EPYC).", "LDA permittivity and Born charges by perturbation theory in VASP (47 atoms): 2,318 s on 32 vCPUs (AMD EPYC).", "LDA relaxation under constant forces in VASP (47 atoms): 423 s on 32 vCPUs (AMD EPYC).", "LDA levels on a fine mesh in VASP (47 atoms): 1,131 s on 32 vCPUs (AMD EPYC).", "HSE06 single point in VASP (47 atoms): 2,087 s on 32 vCPUs (AMD EPYC).", "dielectric-dependent hybrid single point in VASP (47 atoms): 1,163 s on 32 vCPUs (AMD EPYC)."]}